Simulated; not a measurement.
{"series": "On β-ZrF₄(100), Si(CH₃)₃L hands one L to one Zr atom, and leaves with one of the surface's halogen atoms", "what_changes": "the ligand L", "about": "These values are gathered from the members' own records, and the series may have further members that aren't given here. A pair of members is compared in the methods that have both. The methods disagree on it if two put it in opposite orders, each by more than any stated margin, and it's otherwise too close to tell if one is within that margin. Signs are counted likewise. A percentage is null where the mean size is within the margin. Agreement between methods doesn't show that they're right.", "quantities": [{"quantity": "the barrier from the lowest earlier minimum on the surface to the saddle, in eV", "methods_and_checks": ["A model of a step in thermal atomic layer etching. Materials and reagents are varied systematically, so this pair needn't be a known or workable etch. A star marks what is bound to the surface. Each gas is the one written molecule, though some would condense or form dimers, as those of Al and Ga do strongly. Plane-wave PAW DFT on slabs in the DFT code, with no zero-point terms. A learned potential proposed the structures, r²SCAN+rVV10 converged them, and any other method is a single point on those. This sort missed our check against the temperatures at which chlorosilanes begin to exchange Cl for F on fluoride powders, which tests only an order. Over 14 cases, the path's highest point over the free reagent in r²SCAN+rVV10 put 16 of 22 like pairs (73%) in the measured order, where the mark was 75% and chance gives 50%. No other reagent or sort of surface was tested. Si(CH₃)₄, which doesn't react, lay above SiCl₄ on 5 of the 5 fluorides that have both values, where the mark was 5 of 6. No single step's measured barrier was found. RPBE has no dispersion term, so can put a state that dispersion binds, as it does a large adsorbed molecule, far too high. The methods' agreement is therefore also counted without it. A search with twice the effort and another seed led DFT to a highest saddle or a product over 0.1 eV lower in 8 of 28 repeated cases (by up to 1.19 eV), and to another sort of outcome in 3. On bare oxides alone, it found a lower one in 4 of 7. "], "members": [{"member": "CH₃", "note": "F* + Si(CH₃)₄ → CH₃* + SiF(CH₃)₃. Si goes to a terminal F of the same Zr atom. Its own record lists a doubt.", "r²SCAN+rVV10": 1.51, "HSE06-D3(BJ)": 1.56, "rev-vdW-DF2": 1.49, "RPBE": 1.72, "ωB97M-V": 1.48}, {"member": "Cl", "note": "F* + SiCl(CH₃)₃ → Cl* + SiF(CH₃)₃. Si goes to a terminal F of the same Zr atom. Its own record lists a doubt.", "r²SCAN+rVV10": 1.0, "HSE06-D3(BJ)": 1.03, "rev-vdW-DF2": 0.94, "RPBE": 0.9, "ωB97M-V": 1.02}, {"member": "NMe₂", "note": "F* + Si(CH₃)₃(NMe₂) → NMe₂* + SiF(CH₃)₃. NMe₂ is dimethylamide. Si goes to a terminal F of the same Zr atom. Its own record lists a doubt.", "r²SCAN+rVV10": 1.45, "HSE06-D3(BJ)": 1.39, "rev-vdW-DF2": 1.36, "RPBE": 1.18, "ωB97M-V": 1.5}], "agreement": {"margin": 0.03, "all methods but RPBE": {"on_each_member's_sign": {"agree": 3, "disagree": 0}, "on_each_pair's_order": {"agree": 2, "disagree": 0, "too_close_to_tell": 1}}, "all methods": {"on_each_member's_sign": {"agree": 3, "disagree": 0}, "on_each_pair's_order": {"agree": 2, "disagree": 0, "too_close_to_tell": 1}}, "HSE06-D3(BJ) against r²SCAN+rVV10": {"on_each_member's_sign": {"agree": 3, "disagree": 0}, "on_each_pair's_order": {"agree": 3, "disagree": 0}, "mean_difference": 0.00667, "mean_absolute_difference_as_percent_of_the_mean_size": 3.5, "mean_absolute_difference_in_changes_between_members_as_percent_of_their_mean_size": 21.6}, "rev-vdW-DF2 against r²SCAN+rVV10": {"on_each_member's_sign": {"agree": 3, "disagree": 0}, "on_each_pair's_order": {"agree": 3, "disagree": 0}, "mean_difference": -0.0567, "mean_absolute_difference_as_percent_of_the_mean_size": 4.3, "mean_absolute_difference_in_changes_between_members_as_percent_of_their_mean_size": 13.7}, "ωB97M-V against r²SCAN+rVV10": {"on_each_member's_sign": {"agree": 3, "disagree": 0}, "on_each_pair's_order": {"agree": 2, "disagree": 0, "too_close_to_tell": 1}, "mean_difference": 0.0133, "mean_absolute_difference_as_percent_of_the_mean_size": 2.5, "mean_absolute_difference_in_changes_between_members_as_percent_of_their_mean_size": 15.7}, "RPBE against r²SCAN+rVV10": {"on_each_member's_sign": {"agree": 3, "disagree": 0}, "on_each_pair's_order": {"agree": 3, "disagree": 0}, "mean_difference": -0.0533, "mean_absolute_difference_as_percent_of_the_mean_size": 14.6, "mean_absolute_difference_in_changes_between_members_as_percent_of_their_mean_size": 94.1}}}, {"quantity": "the largest rise on the whole way from the reactants to the products, any desorption included, in eV", "methods_and_checks": ["A model of a step in thermal atomic layer etching. Materials and reagents are varied systematically, so this pair needn't be a known or workable etch. A star marks what is bound to the surface. Each gas is the one written molecule, though some would condense or form dimers, as those of Al and Ga do strongly. Plane-wave PAW DFT on slabs in the DFT code, with no zero-point terms. A learned potential proposed the structures, r²SCAN+rVV10 converged them, and any other method is a single point on those. This sort missed our check against the temperatures at which chlorosilanes begin to exchange Cl for F on fluoride powders, which tests only an order. Over 14 cases, the path's highest point over the free reagent in r²SCAN+rVV10 put 16 of 22 like pairs (73%) in the measured order, where the mark was 75% and chance gives 50%. No other reagent or sort of surface was tested. Si(CH₃)₄, which doesn't react, lay above SiCl₄ on 5 of the 5 fluorides that have both values, where the mark was 5 of 6. No single step's measured barrier was found. RPBE has no dispersion term, so can put a state that dispersion binds, as it does a large adsorbed molecule, far too high. The methods' agreement is therefore also counted without it. A search with twice the effort and another seed led DFT to a highest saddle or a product over 0.1 eV lower in 8 of 28 repeated cases (by up to 1.19 eV), and to another sort of outcome in 3. On bare oxides alone, it found a lower one in 4 of 7. "], "members": [{"member": "CH₃", "note": "F* + Si(CH₃)₄ → CH₃* + SiF(CH₃)₃. Si goes to a terminal F of the same Zr atom. Its own record lists a doubt.", "r²SCAN+rVV10": 1.51, "HSE06-D3(BJ)": 1.56, "rev-vdW-DF2": 1.49, "RPBE": 2.21, "ωB97M-V": 1.48}, {"member": "Cl", "note": "F* + SiCl(CH₃)₃ → Cl* + SiF(CH₃)₃. Si goes to a terminal F of the same Zr atom. In r²SCAN+rVV10 it is the leaving molecule's desorption (with any later settling of the surface), after the exchange, from the most strongly bound state that a separate search found, into which no path was calculated. Along the path alone it's 1.00 eV. Its own record lists a doubt.", "r²SCAN+rVV10": 1.21, "HSE06-D3(BJ)": 1.18, "rev-vdW-DF2": 0.98, "RPBE": 1.18, "ωB97M-V": 1.26}, {"member": "NMe₂", "note": "F* + Si(CH₃)₃(NMe₂) → NMe₂* + SiF(CH₃)₃. NMe₂ is dimethylamide. Si goes to a terminal F of the same Zr atom. Its own record lists a doubt.", "r²SCAN+rVV10": 1.45, "HSE06-D3(BJ)": 1.39, "rev-vdW-DF2": 1.36, "RPBE": 1.49, "ωB97M-V": 1.5}], "agreement": {"margin": 0.03, "all methods but RPBE": {"on_each_member's_sign": {"agree": 3, "disagree": 0}, "on_each_pair's_order": {"agree": 2, "disagree": 0, "too_close_to_tell": 1}}, "all methods": {"on_each_member's_sign": {"agree": 3, "disagree": 0}, "on_each_pair's_order": {"agree": 2, "disagree": 0, "too_close_to_tell": 1}}, "HSE06-D3(BJ) against r²SCAN+rVV10": {"on_each_member's_sign": {"agree": 3, "disagree": 0}, "on_each_pair's_order": {"agree": 3, "disagree": 0}, "mean_difference": -0.0133, "mean_absolute_difference_as_percent_of_the_mean_size": 3.4, "mean_absolute_difference_in_changes_between_members_as_percent_of_their_mean_size": 36.7}, "rev-vdW-DF2 against r²SCAN+rVV10": {"on_each_member's_sign": {"agree": 3, "disagree": 0}, "on_each_pair's_order": {"agree": 3, "disagree": 0}, "mean_difference": -0.113, "mean_absolute_difference_as_percent_of_the_mean_size": 8.2, "mean_absolute_difference_in_changes_between_members_as_percent_of_their_mean_size": 70.0}, "ωB97M-V against r²SCAN+rVV10": {"on_each_member's_sign": {"agree": 3, "disagree": 0}, "on_each_pair's_order": {"agree": 2, "disagree": 0, "too_close_to_tell": 1}, "mean_difference": 0.0233, "mean_absolute_difference_as_percent_of_the_mean_size": 3.1, "mean_absolute_difference_in_changes_between_members_as_percent_of_their_mean_size": 26.7}, "RPBE against r²SCAN+rVV10": {"on_each_member's_sign": {"agree": 3, "disagree": 0}, "on_each_pair's_order": {"agree": 3, "disagree": 0}, "mean_difference": 0.237, "mean_absolute_difference_as_percent_of_the_mean_size": 18.5, "mean_absolute_difference_in_changes_between_members_as_percent_of_their_mean_size": 243.3}}}, {"quantity": "the saddle's energy from the gas, in eV", "methods_and_checks": ["A model of a step in thermal atomic layer etching. Materials and reagents are varied systematically, so this pair needn't be a known or workable etch. A star marks what is bound to the surface. Each gas is the one written molecule, though some would condense or form dimers, as those of Al and Ga do strongly. Plane-wave PAW DFT on slabs in the DFT code, with no zero-point terms. A learned potential proposed the structures, r²SCAN+rVV10 converged them, and any other method is a single point on those. This sort missed our check against the temperatures at which chlorosilanes begin to exchange Cl for F on fluoride powders, which tests only an order. Over 14 cases, the path's highest point over the free reagent in r²SCAN+rVV10 put 16 of 22 like pairs (73%) in the measured order, where the mark was 75% and chance gives 50%. No other reagent or sort of surface was tested. Si(CH₃)₄, which doesn't react, lay above SiCl₄ on 5 of the 5 fluorides that have both values, where the mark was 5 of 6. No single step's measured barrier was found. RPBE has no dispersion term, so can put a state that dispersion binds, as it does a large adsorbed molecule, far too high. The methods' agreement is therefore also counted without it. A search with twice the effort and another seed led DFT to a highest saddle or a product over 0.1 eV lower in 8 of 28 repeated cases (by up to 1.19 eV), and to another sort of outcome in 3. On bare oxides alone, it found a lower one in 4 of 7. "], "members": [{"member": "CH₃", "note": "F* + Si(CH₃)₄ → CH₃* + SiF(CH₃)₃. Si goes to a terminal F of the same Zr atom. Its own record lists a doubt.", "r²SCAN+rVV10": 0.97, "HSE06-D3(BJ)": 1.03, "rev-vdW-DF2": 1.13, "RPBE": 2.21, "ωB97M-V": 0.95}, {"member": "Cl", "note": "F* + SiCl(CH₃)₃ → Cl* + SiF(CH₃)₃. Si goes to a terminal F of the same Zr atom. Its own record lists a doubt.", "r²SCAN+rVV10": -0.05, "HSE06-D3(BJ)": 0.01, "rev-vdW-DF2": 0.12, "RPBE": 1.18, "ωB97M-V": -0.06}, {"member": "NMe₂", "note": "F* + Si(CH₃)₃(NMe₂) → NMe₂* + SiF(CH₃)₃. NMe₂ is dimethylamide. Si goes to a terminal F of the same Zr atom. Its own record lists a doubt.", "r²SCAN+rVV10": -0.3, "HSE06-D3(BJ)": -0.17, "rev-vdW-DF2": -0.01, "RPBE": 1.49, "ωB97M-V": -0.26}], "agreement": {"margin": 0.03, "all methods but RPBE": {"on_each_member's_sign": {"agree": 1, "disagree": 1, "too_close_to_tell": 1}, "on_each_pair's_order": {"agree": 3, "disagree": 0}}, "all methods": {"on_each_member's_sign": {"agree": 1, "disagree": 2}, "on_each_pair's_order": {"agree": 2, "disagree": 1}}, "HSE06-D3(BJ) against r²SCAN+rVV10": {"on_each_member's_sign": {"agree": 2, "disagree": 0, "too_close_to_tell": 1}, "on_each_pair's_order": {"agree": 3, "disagree": 0}, "mean_difference": 0.0833, "mean_absolute_difference_as_percent_of_the_mean_size": 18.9, "mean_absolute_difference_in_changes_between_members_as_percent_of_their_mean_size": 5.5}, "rev-vdW-DF2 against r²SCAN+rVV10": {"on_each_member's_sign": {"agree": 1, "disagree": 1, "too_close_to_tell": 1}, "on_each_pair's_order": {"agree": 3, "disagree": 0}, "mean_difference": 0.207, "mean_absolute_difference_as_percent_of_the_mean_size": 47.0, "mean_absolute_difference_in_changes_between_members_as_percent_of_their_mean_size": 10.2}, "ωB97M-V against r²SCAN+rVV10": {"on_each_member's_sign": {"agree": 3, "disagree": 0}, "on_each_pair's_order": {"agree": 3, "disagree": 0}, "mean_difference": 0.00333, "mean_absolute_difference_as_percent_of_the_mean_size": 5.3, "mean_absolute_difference_in_changes_between_members_as_percent_of_their_mean_size": 4.7}, "RPBE against r²SCAN+rVV10": {"on_each_member's_sign": {"agree": 1, "disagree": 2}, "on_each_pair's_order": {"agree": 2, "disagree": 1}, "mean_difference": 1.42, "mean_absolute_difference_as_percent_of_the_mean_size": 322.7, "mean_absolute_difference_in_changes_between_members_as_percent_of_their_mean_size": 44.1}}}, {"quantity": "the adsorption energy, in eV", "methods_and_checks": ["A model of a step in thermal atomic layer etching. Materials and reagents are varied systematically, so this pair needn't be a known or workable etch. A star marks what is bound to the surface. Each gas is the one written molecule, though some would condense or form dimers, as those of Al and Ga do strongly. Plane-wave PAW DFT on slabs in the DFT code, with no zero-point terms. A learned potential proposed the structures, r²SCAN+rVV10 converged them, and any other method is a single point on those. This sort missed our check against the temperatures at which chlorosilanes begin to exchange Cl for F on fluoride powders, which tests only an order. Over 14 cases, the path's highest point over the free reagent in r²SCAN+rVV10 put 16 of 22 like pairs (73%) in the measured order, where the mark was 75% and chance gives 50%. No other reagent or sort of surface was tested. Si(CH₃)₄, which doesn't react, lay above SiCl₄ on 5 of the 5 fluorides that have both values, where the mark was 5 of 6. No single step's measured barrier was found. RPBE has no dispersion term, so can put a state that dispersion binds, as it does a large adsorbed molecule, far too high. The methods' agreement is therefore also counted without it. A search with twice the effort and another seed led DFT to a highest saddle or a product over 0.1 eV lower in 8 of 28 repeated cases (by up to 1.19 eV), and to another sort of outcome in 3. On bare oxides alone, it found a lower one in 4 of 7. "], "members": [{"member": "CH₃", "note": "F* + Si(CH₃)₄ → CH₃* + SiF(CH₃)₃. Its own record lists a doubt.", "r²SCAN+rVV10": -0.54, "HSE06-D3(BJ)": -0.53, "rev-vdW-DF2": -0.36, "RPBE": 0.49, "ωB97M-V": -0.53}, {"member": "Cl", "note": "F* + SiCl(CH₃)₃ → Cl* + SiF(CH₃)₃. Its own record lists a doubt.", "r²SCAN+rVV10": -1.05, "HSE06-D3(BJ)": -1.01, "rev-vdW-DF2": -0.82, "RPBE": 0.28, "ωB97M-V": -1.08}, {"member": "NMe₂", "note": "F* + Si(CH₃)₃(NMe₂) → NMe₂* + SiF(CH₃)₃. NMe₂ is dimethylamide. Its own record lists a doubt.", "r²SCAN+rVV10": -1.75, "HSE06-D3(BJ)": -1.56, "rev-vdW-DF2": -1.38, "RPBE": 0.31, "ωB97M-V": -1.76}], "agreement": {"margin": 0.03, "all methods but RPBE": {"on_each_member's_sign": {"agree": 3, "disagree": 0}, "on_each_pair's_order": {"agree": 3, "disagree": 0}}, "all methods": {"on_each_member's_sign": {"agree": 0, "disagree": 3}, "on_each_pair's_order": {"agree": 2, "disagree": 0, "too_close_to_tell": 1}}, "HSE06-D3(BJ) against r²SCAN+rVV10": {"on_each_member's_sign": {"agree": 3, "disagree": 0}, "on_each_pair's_order": {"agree": 3, "disagree": 0}, "mean_difference": 0.08, "mean_absolute_difference_as_percent_of_the_mean_size": 7.2, "mean_absolute_difference_in_changes_between_members_as_percent_of_their_mean_size": 14.9}, "rev-vdW-DF2 against r²SCAN+rVV10": {"on_each_member's_sign": {"agree": 3, "disagree": 0}, "on_each_pair's_order": {"agree": 3, "disagree": 0}, "mean_difference": 0.26, "mean_absolute_difference_as_percent_of_the_mean_size": 23.4, "mean_absolute_difference_in_changes_between_members_as_percent_of_their_mean_size": 15.7}, "ωB97M-V against r²SCAN+rVV10": {"on_each_member's_sign": {"agree": 3, "disagree": 0}, "on_each_pair's_order": {"agree": 3, "disagree": 0}, "mean_difference": -0.01, "mean_absolute_difference_as_percent_of_the_mean_size": 1.5, "mean_absolute_difference_in_changes_between_members_as_percent_of_their_mean_size": 3.3}, "RPBE against r²SCAN+rVV10": {"on_each_member's_sign": {"agree": 0, "disagree": 3}, "on_each_pair's_order": {"agree": 2, "disagree": 0, "too_close_to_tell": 1}, "mean_difference": 1.47, "mean_absolute_difference_as_percent_of_the_mean_size": 132.3, "mean_absolute_difference_in_changes_between_members_as_percent_of_their_mean_size": 85.1}}}, {"quantity": "the reaction energy, in eV", "methods_and_checks": ["A model of a step in thermal atomic layer etching. Materials and reagents are varied systematically, so this pair needn't be a known or workable etch. A star marks what is bound to the surface. Each gas is the one written molecule, though some would condense or form dimers, as those of Al and Ga do strongly. Plane-wave PAW DFT on slabs in the DFT code, with no zero-point terms. A learned potential proposed the structures, r²SCAN+rVV10 converged them, and any other method is a single point on those. This sort missed our check against the temperatures at which chlorosilanes begin to exchange Cl for F on fluoride powders, which tests only an order. Over 14 cases, the path's highest point over the free reagent in r²SCAN+rVV10 put 16 of 22 like pairs (73%) in the measured order, where the mark was 75% and chance gives 50%. No other reagent or sort of surface was tested. Si(CH₃)₄, which doesn't react, lay above SiCl₄ on 5 of the 5 fluorides that have both values, where the mark was 5 of 6. No single step's measured barrier was found. RPBE has no dispersion term, so can put a state that dispersion binds, as it does a large adsorbed molecule, far too high. The methods' agreement is therefore also counted without it. A search with twice the effort and another seed led DFT to a highest saddle or a product over 0.1 eV lower in 8 of 28 repeated cases (by up to 1.19 eV), and to another sort of outcome in 3. On bare oxides alone, it found a lower one in 4 of 7. "], "members": [{"member": "CH₃", "note": "F* + Si(CH₃)₄ → CH₃* + SiF(CH₃)₃. Its own record lists a doubt.", "r²SCAN+rVV10": 0.72, "HSE06-D3(BJ)": 0.71, "rev-vdW-DF2": 0.8, "RPBE": 0.93, "ωB97M-V": 0.72}, {"member": "Cl", "note": "F* + SiCl(CH₃)₃ → Cl* + SiF(CH₃)₃. Its own record lists a doubt.", "r²SCAN+rVV10": -0.14, "HSE06-D3(BJ)": -0.12, "rev-vdW-DF2": -0.08, "RPBE": 0.05, "ωB97M-V": -0.11}, {"member": "NMe₂", "note": "F* + Si(CH₃)₃(NMe₂) → NMe₂* + SiF(CH₃)₃. NMe₂ is dimethylamide. The surface after is in the lowest form that was found with the ligand on that atom, and not the path's own. Its own record lists a doubt.", "r²SCAN+rVV10": -0.49, "rev-vdW-DF2": -0.38, "RPBE": -0.08, "HSE06-D3(BJ)": -0.46, "ωB97M-V": -0.39}], "agreement": {"margin": 0.03, "all methods but RPBE": {"on_each_member's_sign": {"agree": 3, "disagree": 0}, "on_each_pair's_order": {"agree": 3, "disagree": 0}}, "all methods": {"on_each_member's_sign": {"agree": 2, "disagree": 1}, "on_each_pair's_order": {"agree": 3, "disagree": 0}}, "HSE06-D3(BJ) against r²SCAN+rVV10": {"on_each_member's_sign": {"agree": 3, "disagree": 0}, "on_each_pair's_order": {"agree": 3, "disagree": 0}, "mean_difference": 0.0133, "mean_absolute_difference_as_percent_of_the_mean_size": 4.4, "mean_absolute_difference_in_changes_between_members_as_percent_of_their_mean_size": 3.3}, "rev-vdW-DF2 against r²SCAN+rVV10": {"on_each_member's_sign": {"agree": 3, "disagree": 0}, "on_each_pair's_order": {"agree": 3, "disagree": 0}, "mean_difference": 0.0833, "mean_absolute_difference_as_percent_of_the_mean_size": 18.5, "mean_absolute_difference_in_changes_between_members_as_percent_of_their_mean_size": 4.1}, "ωB97M-V against r²SCAN+rVV10": {"on_each_member's_sign": {"agree": 3, "disagree": 0}, "on_each_pair's_order": {"agree": 3, "disagree": 0}, "mean_difference": 0.0433, "mean_absolute_difference_as_percent_of_the_mean_size": 9.6, "mean_absolute_difference_in_changes_between_members_as_percent_of_their_mean_size": 8.3}, "RPBE against r²SCAN+rVV10": {"on_each_member's_sign": {"agree": 2, "disagree": 1}, "on_each_pair's_order": {"agree": 3, "disagree": 0}, "mean_difference": 0.27, "mean_absolute_difference_as_percent_of_the_mean_size": 60.0, "mean_absolute_difference_in_changes_between_members_as_percent_of_their_mean_size": 18.2}}}]}